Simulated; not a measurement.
{"formula": "Sr3Ti2RuO9", "space_group": "P-3m1", "property": "dielectric response", "method": {"name": "PBEsol+U (U = 3.5 eV on Ru) perturbation theory, at 0 K", "program": "dft", "known_error": "In our tests of PBEsol on magnetic insulators, nearly all with a U, the electronic permittivity was typically 17% above the measured one (17 crystals, whose mean errors ran from 5 to 40%), and the static one typically 15% off, mostly too high, and at worst by about 43% (19, many measured at room temperature), but no tested crystal had a moment on a 4d or 5d metal."}, "notes": ["HSE06, or a U, can also open a gap in a crystal that is really a metal, and an insulator's response then doesn't apply to it.", "The remaining notes are on the crystal's structure and ground state.", "Without a U, r²SCAN can turn an insulating oxide or halide with moments into a metal.", "r²SCAN can give a metal moments that are too large, or that the real one lacks, and can choose the wrong order."], "caution": "Some of these results are doubtful; see the notes after them.", "structure": {"cell": {"a": 5.531, "c": 6.78}, "sites": [["Sr", "1a", 0, 0, 0], ["Sr", "2d", "1/3", "2/3", 0.3327], ["Ti", "2d", "1/3", "2/3", 0.8341], ["Ru", "1b", 0, 0, 0.5], ["O", "3e", 0.5, 0, 0], ["O", "6i", 0.1675, 0.8325, 0.6678]], "relaxed_in": "r²SCAN", "starting_structure": "a calculated one from the Alexandria database"}, "values": {"static_permittivity": null, "electronic_permittivity": null, "ionic_permittivity": null, "refractive_index": null, "principal_refractive_indices": null, "birefringence": null, "reflectance_below_the_gap": null, "electronic_polarisability_Å3_per_formula_unit": null, "static_permittivity_tensor": null, "electronic_permittivity_tensor": null, "born_charges_e": null, "infrared_active_frequencies_cm-1": null, "permittivity_that_each_adds": null, "other_optical_frequencies_cm-1": null, "highest_polar_longitudinal_frequency_cm-1": null}, "ground_state": {"method": "r²SCAN", "program": "dft", "energy_above_hull_meV_per_atom": 0, "magnetic_order": "ferromagnetic"}, "notes_on_the_results": {"notes": ["Those differ slightly, which adds to the error of any difference between the runs, and can by itself fail a check.", "No permittivity is given. In r²SCAN the gap is under 0.3 eV, so the crystal was relaxed again in PBEsol+U, with a U of 3.5 eV on Ru. These results are for that crystal, and the structure that is given is the one from which it began. The new cell is 1.0% smaller, with the space group C2/m, and its gap on the k-mesh is 0.04 eV. Any axes, sites and symmetries in these results are that group's. In PBEsol+U the crystal has no gap, so it screens a steady field completely.", "The crystal has no gap in r²SCAN, and a separate run found one of 0.63 eV in HSE06. That gap is from a start with the d or f orbitals filled another way, which ends 13 meV per atom below the usual start, with no atom moved. A run from such a start needn't keep the magnetic order.", "The remaining notes are on the crystal's structure and ground state.", "The Ru ions lie on a symmetry axis and, by a rough count from the net moment, may have their d level partly filled. Uniform strains that split it led to no clearly lower state, but no run started from a Jahn–Teller distortion that alternates from ion to ion. So r²SCAN could have missed a gap that needs such a distortion, or an order of the orbitals or charges.", "The ground state's Fermi level lies about 0.7 eV below a gap of about 0.8 eV, with 2 holes between them for every 15 atoms.", "The ground state leaves out spin–orbit coupling, which is strong on Ru, and can change or remove the moments, and with them the order and any gap."]}, "run_times": {"this_property": ["r²SCAN+U single point (15 atoms, 4×4×4 k-mesh, spin-polarised): 14 s on 4 vCPUs (Intel Xeon).", "r²SCAN+U single point (15 atoms, 486 k-points, spin-polarised): 15 s on 16 vCPUs (AMD EPYC).", "r²SCAN+U relaxation (15 atoms, 288 k-points, spin-polarised, 5 steps): 13 s on 16 vCPUs (AMD EPYC).", "PBEsol+U single point, 15 runs (15 atoms, spin-polarised): from 10 s (36 k-points, light settings) to 25 s (60 k-points) on 4 vCPUs (AMD EPYC), summing to 3.9 min.", "PBEsol+U search for the lowest filling of the orbitals, 3 runs (15 atoms, 18 k-points, spin-polarised, light settings): 9 s to 2.9 min each on 4 vCPUs (AMD EPYC), summing to 4.3 min.", "PBEsol+U relaxation, 4 runs (15 atoms, spin-polarised): from 28 s (240 k-points, 6 steps) to 52 s (240 k-points, 8 steps) on 16 vCPUs (AMD EPYC), summing to 2.5 min.", "PBEsol+U single point, 3 runs (15 atoms, 60 k-points, spin-polarised): 17 s to 1.7 min each on 4 vCPUs (AMD EPYC), summing to 2.3 min.", "PBEsol+U single point with band energies, 3 runs (15 atoms, 486 k-points, spin-polarised): from 19 s (bands at 13 k-points) to 39 s (bands at 322 k-points) on 16 vCPUs (AMD EPYC), summing to 78 s.", "Together these used 1.8 vCPU-hours."]}}